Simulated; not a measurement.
{"formula": "GeO2", "space_group": "P4_2/mnm", "property": "a dopant's or impurity's charge states, levels and formation energy", "of": {"defect": "interstitial N"}, "series": ["Guests between the atoms in GeO2 (P4_2/mnm)", "N between the atoms in different crystals"], "results": {"r²SCAN": {"method": {"name": "r²SCAN supercell at one k-point, searched from several starting structures in PBEsol, corrected for its size, and set against HSE06's band edges, with the energies of the states that are stable or nearly so from a larger supercell of 234 atoms", "program": "VASP 6.6.1 for the supercells and the alignment of the band edges, and our DFT code for the host's permittivities, gap in HSE06 and competing phases, with our own scripts for the search, the relaxations and the size correction", "known_error": "As it's run here, against 10 measured levels of interstitials (all in Si or Ge), this method was 0.08 eV off on average, or 7% of the gap (18% at worst), where guessing mid-gap is 27% off. Any that it didn't find in the gap (2) count as at its edge. That passed our mark. The tests of the method as it's run here weren't blind: the calculation, and our rules for which values count, were refined after results on those cases had been seen, though nothing was fitted to them. Formation energies were checked only for 8 interstitial 3d metals in Si, and were 0.43 eV (16%) from measured ones on average, and mostly too low.", "formation_energies": "They are VASP's, all lowered by 0.16 eV, which is our DFT code's difference from it on single points at a charge of 0, each with its own elements. That is because VASP's PAW files here are lighter. At a charge of +3 the shifted energy still lies about 0.15 eV above our DFT code's."}, "values": {"host_band_gap_in_HSE06_eV": 3.76, "stable_charges": [3, 1, 0, -1], "further_charges_may_be_stable": true, "transition_levels": [{"charges": "+3/+1", "above_valence_band_eV": 1.48, "below_conduction_band_eV": 2.28}, {"charges": "+1/0", "above_valence_band_eV": 1.7, "below_conduction_band_eV": 2.05}, {"charges": "0/-1", "above_valence_band_eV": 3.05, "below_conduction_band_eV": 0.71}], "formation_energy_with_fermi_level_at_valence_band_top_eV": {"+3": 2.79, "+1": 5.75, "0": 7.45, "-1": 10.5}, "formation_energy_with_fermi_level_in_mid_gap_eV": 7.45, "growth_for_these_energies": {"favours_the_defect": "most", "chemical_potentials_from_elements_at_0_K_eV": {"N": -1.03}, "in_equilibrium_with": ["N₂ gas at 1000 K and 1 bar"]}, "unpaired_electrons": {"+3": 0, "+1": 0, "0": 1, "-1": 0}}, "bader_charges": {"method": "Bader's partition of r²SCAN's density in our DFT code, on VASP's structures and spins, in units of e. They are usually much smaller than formal charges.", "by_the_cell's_charge": {"+3": {"guest": 0.38, "nearest_neighbours": [{"element": "O", "count": 3, "mean_charge": -0.79, "in_the_perfect_crystal": -1.3}]}, "+1": {"guest": -0.15, "nearest_neighbours": [{"element": "O", "count": 1, "mean_charge": -0.6, "in_the_perfect_crystal": -1.3}]}, "0": {"guest": -0.5, "nearest_neighbours": [{"element": "O", "count": 1, "mean_charge": -0.74, "in_the_perfect_crystal": -1.31}]}, "−1": {"guest": -0.85, "nearest_neighbours": [{"element": "O", "count": 1, "mean_charge": -0.84, "in_the_perfect_crystal": -1.3}]}}}, "second_code": {"method": "Our DFT code repeated the stable states in r²SCAN as single points on VASP's structures and spins, with its own PAW files and its own energies of the elements. It then searched each for a lower electronic state, with the spin free and the atoms held. The structures, the band edges, any change in a larger supercell and any hydrogen-like estimate are taken from the first calculation, so those aren't checked.", "levels_above_valence_band": {"(+3/+1)": {"VASP_eV": 1.48, "dft_eV": 1.52, "difference_as_percent_of_the_gap": 1.0}, "(+1/0)": {"VASP_eV": 1.7, "dft_eV": 1.78, "difference_as_percent_of_the_gap": 2.1}, "(0/−1)": {"VASP_eV": 3.05, "dft_eV": 3.07, "difference_as_percent_of_the_gap": 0.5}}, "formation_energy_from_the_elements_in_mid_gap": {"VASP_eV": 6.58, "dft_eV": 6.42, "difference_as_percent": -2.5}, "search_by_charge": {"+3": "It found no state more than 0.05 eV lower.", "+1": "It found no state more than 0.05 eV lower.", "0": "It found no state more than 0.05 eV lower.", "−1": "It found no state more than 0.05 eV lower."}}, "g0w0": {"method": "Our DFT code ran G₀W₀ from r²SCAN, without spin–orbit coupling, on the host's own cell, with a k-mesh of 5×3×3, and on the defect's closed shells, with the supercell's 96 sites and one k-point. A closed shell's quasiparticle gives the level with the atoms held, and our own code corrects that for the cell's size, taking its charge as a point. VASP's energy of the relaxation that follows is added where an electron leaves, and subtracted where one arrives. A level that takes several electrons at once is the mean of its steps. These levels weren't converged in the cell's size or checked against measurements, and a d or f level can depend strongly on the functional from which G₀W₀ starts.", "host's_gap_eV": 4.47, "levels": {"(+1/0)": {"r²SCAN's_level_as_percent_of_HSE06's_gap": 45, "G₀W₀'s_level_above_its_valence_band_eV": 1.71, "as_percent_of_its_gap": 38, "steps": [{"from_charge": 1, "to_charge": 0, "G₀W₀'s_level_with_the_atoms_held_eV": 2.92, "r²SCAN's_relaxation_energy_eV": 1.19, "change_in_a_larger_supercell_eV": -0.03}]}, "(0/−1)": {"r²SCAN's_level_as_percent_of_HSE06's_gap": 81, "G₀W₀'s_level_above_its_valence_band_eV": 3.36, "as_percent_of_its_gap": 75, "steps": [{"from_charge": -1, "to_charge": 0, "G₀W₀'s_level_with_the_atoms_held_eV": 2.08, "r²SCAN's_relaxation_energy_eV": 1.34, "change_in_a_larger_supercell_eV": -0.06}]}}}}, "HSE06": {"method": {"name": "HSE06 supercell at one k-point, with the atoms relaxed from where r²SCAN left them after a search in PBEsol, and corrected for its size, with r²SCAN's changes of energy in a larger supercell of 234 atoms", "program": "Our DFT code, after the semilocal runs in VASP 6.6.1, with our own scripts for the search, the relaxations and the size correction", "known_error": "As it's run here, against 9 measured levels of interstitials (all in Si or Ge), this method was 0.13 eV off on average, or 12% of the gap (28% at worst), where guessing mid-gap is 26% off. Any that it didn't find in the gap (2) count as at its edge. That missed our pass mark, since it lacked over a fifth of the levels. It gave no value for 1 more. The tests of the method as it's run here weren't blind: the calculation, and our rules for which values count, were refined after results on those cases had been seen, though nothing was fitted to them."}, "values": {"host_band_gap_eV": 3.78, "stable_charges": [3, 1, 0, -1], "further_charges_may_be_stable": true, "transition_levels": [{"charges": "+3/+1", "above_valence_band_eV": 1.68, "below_conduction_band_eV": 2.09}, {"charges": "+1/0", "above_valence_band_eV": 1.71, "below_conduction_band_eV": 2.06}, {"charges": "0/-1", "above_valence_band_eV": 3.03, "below_conduction_band_eV": 0.75}], "capture_of_a_carrier": {"charge_before": 1, "captures": "electron", "zero_phonon_line_eV": 2.06, "relaxation_energy_eV": 1.32, "mean_phonon_energy_meV": null, "huang_rhys_factor": null, "classical_barrier_to_nonradiative_capture_eV": null, "emission_peak_if_radiative_eV": null, "emission_width_at_300_K_eV": null}}}, "DD-RSH-CAM": {"method": {"name": "DD-RSH-CAM supercell at one k-point, with the atoms relaxed from where r²SCAN left them after a search in PBEsol, and corrected for its size, with r²SCAN's changes of energy in a larger supercell of 234 atoms", "program": "Our DFT code, after the semilocal runs in VASP 6.6.1, with our own scripts for the search, the relaxations and the size correction", "known_error": "As it's run here, against 9 measured levels of interstitials (all in Si or Ge), this method was 0.23 eV off on average, or 20% of the gap (54% at worst), and mostly too high, where guessing mid-gap is 26% off. Any that it didn't find in the gap (2) count as at its edge. That missed our pass mark, since it lacked over a fifth of the levels. It gave no value for 1 more. The tests of the method as it's run here weren't blind: the calculation, and our rules for which values count, were refined after results on those cases had been seen, though nothing was fitted to them."}, "values": {"host_band_gap_eV": 5.19, "stable_charges": [3, 0, -1], "further_charges_may_be_stable": true, "transition_levels": [{"charges": "+3/0", "above_valence_band_eV": 2.69, "below_conduction_band_eV": 2.51}, {"charges": "0/-1", "above_valence_band_eV": 4.21, "below_conduction_band_eV": 0.98}]}}}, "formation_energy_from_the_elements_in_mid_gap": {"about": "The guest comes from its element at 0 K, and any atom that it replaces returns to its own, so no compound limits their chemical potentials. The Fermi level is in the middle of HSE06's gap, and each method has its own lowest charge there. The elements have r²SCAN's structures and magnetic orders in each method, but for weak moments and moves worth under 0.05 eV, and any change that r²SCAN found in a larger supercell is added in each. Unless it's noted otherwise, the r²SCAN and rev-vdW-DF2 values are VASP's, shifted by our DFT code's difference from it on single points in r²SCAN. The HSE06 value comes from the same code and supercells as its levels, with no dispersion forces. The rev-vdW-DF2 value comes from single points in VASP on r²SCAN's structures and spins, at each charge within 0.5 eV of the lowest in r²SCAN. HSE06's and rev-vdW-DF2's formation energies haven't been checked against measurements. The charge in mid-gap is 0 in r²SCAN, 0 in HSE06, +1 in rev-vdW-DF2.", "r²SCAN": {"program": "VASP, shifted towards our DFT code", "charge": 0, "energy_eV": 6.42}, "HSE06": {"program": "our DFT code", "charge": 0, "energy_eV": 6.45, "by_charge_with_fermi_level_at_valence_band_top_eV": {"+3": 1.37, "+1": 4.73, "0": 6.45, "−1": 9.48}}, "rev-vdW-DF2": {"program": "VASP, shifted towards our DFT code", "charge": 1, "energy_eV": 6.41}, "agreement": {"on_the_sign": "they agree", "spread_eV": 0.04, "spread_as_percent_of_the_mean_size": 1}}, "explaining_quantities": {"about": "These are for the first supercell, and the charges that came out stable, except those whose energy is only an estimate. Each functional relaxes from the last one's structure, and stops once it's predicted to gain under 8 meV more (16 in r²SCAN, after its first step), so distances may be a few hundredths of an Å off its own minimum, or still the last one's. One k-point can split bonds that should be equal, by as much as 6% for a soft centre in a narrow gap, and so a splitting of that size doesn't show a real distortion. A guest's move off its site may be false too. Orbitals are Kohn–Sham ones at the supercell's one k-point, which misses the band edges, and count from that functional's own valence-band top with no correction for the cell's charge, so they aren't transition levels. The nearest atoms needn't all be bonded.", "host_band_edges_on_r²SCAN's_structure_with_the_mean_potentials_aligned": {"r²SCAN": {"valence_band_top_eV": 0.0, "conduction_band_bottom_eV": 2.48}, "HSE06": {"valence_band_top_eV": -0.94, "conduction_band_bottom_eV": 2.82}}, "host_static_permittivity_in_r²SCAN_principal_values": [10.5, 14.3, 14.3], "r²SCAN": {"moments_and_shares": "within VASP's atomic spheres", "by_charge": {"+3": {"nearest_atoms_Å": {"O": [1.39, 1.39, 1.42], "Ge": [1.98]}, "largest_move_of_a_host_atom_Å": 1.25, "the_cell's_moment_μB": 0, "highest_filled_orbital": {"eV": -0.25, "percent_on_the_guest": 0}, "lowest_empty_orbital": {"eV": 3.33, "percent_on_the_guest": 2}}, "+1": {"nearest_atoms_Å": {"O": [1.22, 2.39], "Ge": [1.94, 1.95]}, "largest_move_of_a_host_atom_Å": 0.77, "the_cell's_moment_μB": 0, "highest_filled_orbital": {"eV": -0.21, "percent_on_the_guest": 0}, "lowest_empty_orbital": {"eV": 1.2, "percent_on_the_guest": 45}}, "0": {"nearest_atoms_Å": {"O": [1.3, 2.43], "Ge": [1.89, 1.89]}, "largest_move_of_a_host_atom_Å": 0.91, "the_cell's_moment_μB": 1, "moment_on_the_guest_μB": 0.47, "highest_filled_orbital": {"eV": 0.7, "percent_on_the_guest": 37}, "lowest_empty_orbital": {"eV": 2.9, "percent_on_the_guest": 48}}, "-1": {"nearest_atoms_Å": {"O": [1.39], "Ge": [1.83, 1.83, 2.37]}, "largest_move_of_a_host_atom_Å": 1.03, "the_cell's_moment_μB": 0, "highest_filled_orbital": {"eV": 1.58, "percent_on_the_guest": 41}, "lowest_empty_orbital": {"eV": 3.67, "percent_on_the_guest": 1}}}}, "HSE06": {"moments_and_shares": "Hirshfeld's and Voronoi's, in our DFT code", "by_charge": {"+3": {"nearest_atoms_Å": {"O": [1.38, 1.38, 1.42], "Ge": [1.98]}, "largest_move_of_a_host_atom_Å": 1.24, "the_cell's_moment_μB": 0, "highest_filled_orbital": {"eV": -0.25, "percent_on_the_guest": 0}, "lowest_empty_orbital": {"eV": 4.7, "percent_on_the_guest": 1}}, "+1": {"nearest_atoms_Å": {"O": [1.19, 2.41], "Ge": [1.96, 1.98]}, "largest_move_of_a_host_atom_Å": 0.76, "the_cell's_moment_μB": 0, "highest_filled_orbital": {"eV": -0.19, "percent_on_the_guest": 23}, "lowest_empty_orbital": {"eV": 2.81, "percent_on_the_guest": 51}}, "0": {"nearest_atoms_Å": {"O": [1.28, 2.44], "Ge": [1.89, 1.89]}, "largest_move_of_a_host_atom_Å": 0.88, "the_cell's_moment_μB": 1, "moment_on_the_guest_μB": 0.56, "highest_filled_orbital": {"eV": 0.8, "percent_on_the_guest": 42}, "lowest_empty_orbital": {"eV": 4.38, "percent_on_the_guest": 51}}, "-1": {"nearest_atoms_Å": {"O": [1.38, 2.36], "Ge": [1.81, 1.81]}, "largest_move_of_a_host_atom_Å": 0.99, "the_cell's_moment_μB": 0, "highest_filled_orbital": {"eV": 1.76, "percent_on_the_guest": 49}, "lowest_empty_orbital": {"eV": 5.02, "percent_on_the_guest": 1}}}}, "DD-RSH-CAM": {"moments_and_shares": "Hirshfeld's and Voronoi's, in our DFT code", "by_charge": {"+3": {"nearest_atoms_Å": {"O": [1.37, 1.37, 1.4], "Ge": [1.97]}, "largest_move_of_a_host_atom_Å": 1.22, "the_cell's_moment_μB": 0, "highest_filled_orbital": {"eV": -0.17}, "lowest_empty_orbital": {"eV": 6.24, "percent_on_the_guest": 1}}, "0": {"nearest_atoms_Å": {"O": [1.27, 2.43], "Ge": [1.9, 1.9]}, "largest_move_of_a_host_atom_Å": 0.87, "the_cell's_moment_μB": 1, "moment_on_the_guest_μB": 0.6, "highest_filled_orbital": {"eV": 0.84, "percent_on_the_guest": 42}, "lowest_empty_orbital": {"eV": 6.25, "percent_on_the_guest": 42}}, "-1": {"nearest_atoms_Å": {"O": [1.36, 2.35], "Ge": [1.8, 1.8]}, "largest_move_of_a_host_atom_Å": 0.96, "the_cell's_moment_μB": 0, "highest_filled_orbital": {"eV": 2.16, "percent_on_the_guest": 51}, "lowest_empty_orbital": {"eV": 6.56, "percent_on_the_guest": 1}}}}}, "structure": {"host": {"relaxed_in": "r²SCAN", "relaxed_by": "our DFT code", "cell": {"a": 4.412, "c": 2.87}, "sites": [["Ge", "2a", 0, 0, 0], ["O", "4f", 0.3061, 0.3061, 0]], "starting_structure": "a measured one from the Crystallography Open Database"}, "defect_in_r²SCAN": {"supercell_vectors_Å": [[0.0, 8.823, -5.74], [8.823, 0.0, -5.74], [-8.823, 0.0, -5.74]], "the_16_nearest_atoms_from_the_guest_by_charge_Å": {"+3": [["O", -0.26, -0.67, 1.19], ["O", -0.26, -0.67, -1.19], ["O", -0.66, 1.26, 0.0], ["Ge", 1.96, 0.32, 0.0], ["O", 1.64, 1.06, 1.57], ["O", 1.64, 1.06, -1.57], ["O", 2.13, -1.4, 0.0], ["O", -2.44, -1.33, 0.0], ["Ge", 0.76, 0.1, -2.91], ["Ge", 0.76, 0.1, 2.91], ["Ge", -1.57, -2.18, 1.42], ["Ge", -1.57, -2.18, -1.42], ["O", -0.65, -2.99, 0.0], ["Ge", -1.51, 2.26, 1.49], ["Ge", -1.51, 2.26, -1.49], ["O", -0.63, 1.37, -2.87]], "+1": [["O", 0.13, -0.22, -1.19], ["Ge", 1.13, -1.12, 1.12], ["Ge", -1.35, 1.36, -0.36], ["O", -2.11, 0.37, 1.07], ["O", -0.37, 2.12, 1.07], ["O", 0.2, -0.19, 2.49], ["O", -0.27, -2.39, 1.01], ["O", 2.4, 0.28, 1.01], ["O", 1.91, -1.91, -0.4], ["Ge", 1.31, -1.29, -2.03], ["O", -0.36, 2.06, -1.82], ["O", -2.08, 0.38, -1.82], ["Ge", -1.17, 1.17, 2.49], ["O", 2.43, 0.23, -1.88], ["O", -2.43, -1.86, -0.42], ["O", -0.22, -2.44, -1.88]], "0": [["O", 0.29, 0.68, -1.06], ["Ge", 1.37, -1.26, -0.29], ["Ge", -1.01, 1.12, 1.14], ["O", 0.49, -2.08, 1.16], ["O", 2.22, -0.31, 1.13], ["O", -0.09, 0.25, 2.56], ["Ge", -1.12, 1.32, -1.93], ["O", -2.35, -0.21, 1.11], ["O", 0.4, -1.94, -1.78], ["O", 0.36, 2.47, 1.06], ["O", -1.84, 1.97, -0.35], ["O", 2.25, -0.38, -1.77], ["O", -2.27, -0.19, -1.79], ["O", -1.79, -2.4, -0.35], ["Ge", 1.27, -1.1, 2.55], ["O", 2.54, 1.94, -0.37]], "-1": [["O", -1.36, 0.28, -0.01], ["Ge", 0.62, 0.94, 1.44], ["Ge", 0.62, 0.94, -1.44], ["Ge", -1.92, -1.39, 0.0], ["O", 1.5, 1.87, 0.0], ["O", 1.95, -0.44, 1.46], ["O", 1.95, -0.44, -1.46], ["O", -0.89, -2.14, 1.42], ["O", -0.9, -2.14, -1.41], ["O", -0.79, 2.29, 1.44], ["O", -0.78, 2.29, -1.44], ["O", -0.38, 0.06, -2.86], ["O", -0.38, 0.06, 2.86], ["O", 1.37, -2.65, 0.0], ["Ge", 2.73, -1.31, 0.0], ["O", -2.85, -0.64, 1.55]]}}}, "notes": {"on all the methods": ["Charges from +3 to −3 were calculated, in a supercell of 96 atoms whose images lie 10.5 Å apart. There, at one mean-value k-point, away from Γ, VASP relaxed 81 defect structures with PBEsol, and then, with r²SCAN, the best at each charge that the defect held. A relaxation stops, often at its first step in the second functional, once it is predicted to gain under 4 meV more in the first or 8 meV in the second (16 after its first step), and that gain is counted. One that runs out of steps may have up to 50 meV left. The size correction (after Kumagai and Oba) uses a static permittivity of 10.5 to 14.3 by axis. Of the structures in PBEsol, 48 began from random places, at charges of +3, +1, 0 and −1, and one of these came to no usable end. Where PBEsol left other forms near the best there, the lowest few were relaxed in r²SCAN too. Last, three in PBEsol began from the best structure of a nearby charge. That stage, with its finds carried to nearby charges, lowered the first supercell's own state by 1.19 eV at +3 and 0.24 eV at 0.", "Only its likeliest places and some random ones were calculated, so a lower one may have been missed.", "A guest that takes a host atom's site, and leaves that atom between the others, can count as this defect too, but the search often misses such forms. The values aren't compared with those of the two as separate defects, which may cost less.", "Only the nearest neighbours are listed, so longer bonds may be left out.", "Every value leaves out spin–orbit coupling, which in r²SCAN hardly changes the host's gap.", "The host was relaxed with its symmetry kept. On a coarser k-mesh that both codes took, VASP's gap with the supercell's PAW files differs from our DFT code's in HSE06 by −0.042 eV (−1.1%), and in DD-RSH-CAM by −0.134 eV (−2.6%). The conduction-band bottom is set by our DFT code's gap, so depths below it from VASP's cells would change by as much against VASP's own.", "DD-RSH-CAM's share of exact exchange comes from the electronic permittivity in r²SCAN, and wasn't made self-consistent. Fitted to the screening in the random-phase approximation on r²SCAN's bands, its inverse range is 1.53 Å⁻¹.", "The search can still miss a lower structure. In 91 settled defects of a random sample, twelve further random starting structures at each charge that they held lowered the least energy at some Fermi level by over 0.1 eV in 11, in r²SCAN's first supercell. The median of those falls was 0.4 eV (17% of the gap), and the largest 1.9 eV. Counting unstable charges too, 27 of 424 states fell by over 0.1 eV. This record's values include no such further random structures.", "At a charge of 0, the stage with random starts replaced the search's earlier state, for a gain of under 0.5 eV. That earlier state didn't go on to any larger supercell or hybrid, where it could be the lower. ", "To scale any error here, 0.1 eV is 2.7% of this crystal's gap in HSE06. The tests and other runs of ours that the methods' notes cite mostly used earlier builds of the programs."], "on r²SCAN": ["Aligned by the mean electrostatic potential, HSE06's valence-band top lies 0.94 eV below r²SCAN's, and its conduction-band bottom 0.34 eV above r²SCAN's, whose gap is 2.48 eV with the supercell's settings. Unless it is said below, a deep level stays put while those edges move, so its depth changes by that edge's shift.", "With r²SCAN, VASP also relaxed the states that are stable or nearly so in a larger supercell, of 234 atoms whose images lie 13.5 Å apart, and corrected them likewise. That changed their energies by +0.07 eV at +3, −0.10 eV at +1, −0.13 eV at 0 and −0.19 eV at −1. The results include those changes, while the structures and the relaxation that follows a capture are the first cell's. Any other charge takes the change of the nearest one that was repeated. Counting from the valence-band top, the first cell alone gave (+3/+1) at 1.56 eV; (+1/0) at 1.73 eV; (0/−1) at 3.10 eV. A still larger cell might move the formation energy by up to as much again, either way.", "The level (+3/+1) takes more than one electron at once, and there the charge +2 lies at most 1.48 eV higher (which is what a free hole adds to the charge of +1), so the size of any negative U isn't known.", "At a charge of −1, it has 1 O at 1.39 Å, and one O atom has moved 1.0 Å away from it. At a charge of 0, with one unpaired electron and 85% of the atoms' spin on one N and one O, it has 1 O at 1.30 Å, and one O atom has moved 0.9 Å away from it. At a charge of +1, it has 1 O at 1.22 Å, and one O atom has moved 0.8 Å away from it. At a charge of +3, it has 3 O at 1.39 to 1.42 Å, and one Ge atom has moved 1.2 Å away from it.", "From its element at 0 K, whatever else that would form, it costs 1.03 eV less.", "At a charge of +1 the defect can capture an electron from the conduction-band bottom, which frees 2.05 eV. Its luminescence isn't settled, since in one parabola the forces would account for under half of the relaxation within the cell (as where a bond forms or breaks, or more rarely where one k-point sets the two states' unlike orientations apart in energy). The atoms then move, by 3.0 amu^½ Å in mass-weighted distance. Any error in HSE06's gap passes into these energies.", "The search stops at a charge of +3, though the defect may have more electrons to lose. So a level may be missing, and the formation energy too high where the Fermi level is low.", "N₂ is taken as no richer than at 1000 K and 1 bar, and all else is at 0 K.", "HSE06 often makes so wide a gap too narrow, by a few tenths of an eV or, in the widest, by over 2 eV, so levels may lie further from one edge or both than is given, and one just inside the true gap may be missed. The edges' error also passes into the formation energies of charged states, and of those with a shallow or localised carrier.", "The chemical potentials rest on energies at 0 K in r²SCAN, by our DFT code, of the elements, the host and any competing phases, each relaxed within its symmetry and searched for lower magnetic states in small cells. Those phases were picked from lists of known and predicted crystals by earlier calculations and learned potentials' estimates, so one may have been missed. Unmeasured cells that seem to be only the host with a little of the guest weren't counted."], "on HSE06": ["Our DFT code then relaxed the perfect cell and four of the defect's structures in HSE06, on the same lattice. The perfect cell's atoms moved by up to 0.01 Å, which gained 0.04 eV, and the defect's structures were given the same moves beforehand. The valence-band top and the gap of 3.78 eV are HSE06's by our DFT code for the crystal's own cell, whose atoms were relaxed likewise, but on a k-mesh and with its symmetry kept. That widened the gap by 0.02 eV.", "At each structure's end our DFT code searched for a lower electronic state, with the net spin free. The atoms were held in that search, so it can miss a state that is lower only once they have moved. For the states that count it found none more than 0.03 eV lower.", "With r²SCAN, VASP also relaxed the states that are stable or nearly so in a larger supercell, of 234 atoms whose images lie 13.5 Å apart, and corrected them likewise. That changed their energies by +0.07 eV at +3, −0.10 eV at +1, −0.13 eV at 0 and −0.19 eV at −1. HSE06 wasn't run in that cell, and its energies at those charges are given the same changes. Any other charge takes the change of the nearest one that was repeated.", "As the Fermi level rises through the gap, the defect's charge goes from +3 to +1, then 0, then −1. (+3/+1) lies 1.68 eV above the valence-band top and 2.09 eV below the conduction-band bottom. It takes more than one electron at once, and there the charge +2 lies at most 1.68 eV higher (which is what a free hole adds to the charge of +1), so the size of any negative U isn't known. (+1/0) lies 1.71 eV above the valence-band top and 2.06 eV below the conduction-band bottom. (0/−1) lies 3.03 eV above the valence-band top and 0.75 eV below the conduction-band bottom.", "Counting from the valence-band top, the study from r²SCAN's energies, in HSE06's gap of 3.76 eV on r²SCAN's structure, has (+3/+1) at 1.48 eV; (+1/0) at 1.70 eV; (0/−1) at 3.05 eV.", "At a charge of −1, it has 1 O at 1.38 Å, and one O atom has moved 1.0 Å away from it. At a charge of 0, with one unpaired electron and 82% of the atoms' spin on one N and one O, it has 1 O at 1.28 Å, and one O atom has moved 0.9 Å away from it. At a charge of +1, it has 1 O at 1.19 Å, and one O atom has moved 0.8 Å away from it. At a charge of +3, it has 3 O at 1.38 to 1.42 Å, and one Ge atom has moved 1.2 Å away from it.", "The defect's own relaxation in HSE06 gained 0.06 eV at +3, 0.08 eV at +1, 0.04 eV at 0 and 0.08 eV at −1.", "At a charge of +1 the defect can capture an electron from the conduction-band bottom, which frees 2.06 eV. The atoms then move, by 2.9 amu^½ Å in mass-weighted distance, and give 1.32 eV to phonons, so the emission peaks at 0.74 eV. Of that relaxation, 0.37 eV is the correction for the cell's size, mostly for the ions' polarisation beyond it. The motion and its forces are only those within the cell. Any error in HSE06's gap passes into these energies. So this capture's relaxation probably includes a step from one well to another, which one pair of parabolas doesn't describe, and no phonon energy, Huang–Rhys factor, barrier or width is given. By these energies so much of what the capture frees goes to phonons that it would hardly give light, so its peak is only for information. This hybrid's light, as it's calculated here, wasn't checked against measurement.", "The search stops at a charge of +3, though the defect may have more electrons to lose. So a level may be missing where the Fermi level is low.", "HSE06 often makes so wide a gap too narrow, by a few tenths of an eV or, in the widest, by over 2 eV, so levels may lie further from one edge or both than is given, and one just inside the true gap may be missed."], "on DD-RSH-CAM": ["Our DFT code then relaxed the perfect cell and four of the defect's structures in DD-RSH-CAM, on the same lattice. The perfect cell's atoms moved by up to 0.01 Å, which gained 0.12 eV, and the defect's structures were given the same moves beforehand. The valence-band top and the gap of 5.19 eV are DD-RSH-CAM's by our DFT code for the crystal's own cell, whose atoms were relaxed likewise, but on a k-mesh and with its symmetry kept. That widened the gap by 0.04 eV. DD-RSH-CAM's share of exact exchange falls from 100% at short range to 25% at long range, which is the inverse of the crystal's electronic permittivity, and is half way between at 0.3 Å.", "At each structure's end our DFT code searched for a lower electronic state, with the net spin free. The atoms were held in that search, so it can miss a state that is lower only once they have moved. For the states that count it found none more than 0.03 eV lower.", "With r²SCAN, VASP also relaxed the states that are stable or nearly so in a larger supercell, of 234 atoms whose images lie 13.5 Å apart, and corrected them likewise. That changed their energies by +0.07 eV at +3, −0.10 eV at +1, −0.13 eV at 0 and −0.19 eV at −1. DD-RSH-CAM wasn't run in that cell, and its energies at those charges are given the same changes. Any other charge takes the change of the nearest one that was repeated.", "As the Fermi level rises through the gap, the defect's charge goes from +3 to 0, then −1. (+3/0) lies 2.69 eV above the valence-band top and 2.51 eV below the conduction-band bottom. It takes more than one electron at once (negative U), and there the charge +2 lies 2.31 eV higher by a hydrogen-like estimate and +1 lies 0.04 eV higher. (0/−1) lies 4.21 eV above the valence-band top and 0.98 eV below the conduction-band bottom.", "Counting from the valence-band top, the study from r²SCAN's energies, in HSE06's gap of 3.8 eV, has (+3/+1) at 1.48 eV; (+1/0) at 1.70 eV; (0/−1) at 3.05 eV. That puts (+3/+1) 2.28 eV, (+1/0) 2.05 eV and (0/−1) 0.71 eV below HSE06's conduction-band bottom.", "At a charge of −1, it has 1 O at 1.36 Å, and one O atom has moved 1.0 Å away from it. At a charge of 0, with one unpaired electron and 84% of the atoms' spin on one N and one O, it has 1 O at 1.27 Å, and one O atom has moved 0.9 Å away from it. At a charge of +3, it has 3 O at 1.37 to 1.40 Å, and one Ge atom has moved 1.2 Å away from it.", "At a charge of +1 it can rearrange, but the best such structure that was found misses being stable by 0.04 eV where it comes nearest: it has 1 O at 1.17 Å, and one O atom has moved 0.8 Å away from it.", "The defect's own relaxation in DD-RSH-CAM gained 0.16 eV at +3, 0.16 eV at +1, 0.09 eV at 0 and 0.17 eV at −1.", "The following capture's numbers are only for information, and aren't settled, since one of its two states isn't counted as stable. At a charge of 0 the defect can capture a hole from the valence-band top, which frees 2.65 eV. The atoms then move, by 2.9 amu^½ Å in mass-weighted distance, and give 1.68 eV to phonons, so the emission peaks at 0.97 eV. Of that relaxation, 0.36 eV is the correction for the cell's size, mostly for the ions' polarisation beyond it. The motion and its forces are only those within the cell. By the forces that set off that motion, the phonons' mean energy is 100 meV, and so the Huang–Rhys factor is 17. That makes the band 0.97 eV wide at half its height in the cold, and 0.99 eV at 300 K. The two states' parabolas cross 0.14 eV up, which is the classical barrier to capture without light. Any error in DD-RSH-CAM's gap passes into these energies. This capture is at the level (+1/0), 2.65 eV above the valence-band top and 2.55 eV below the conduction-band bottom. That isn't among the levels above, since the state at a charge of +1 misses being stable by 0.04 eV where it comes nearest. In that state, it has 1 O at 1.17 Å, and one O atom has moved 0.8 Å away from it.", "The search stops at a charge of +3, though the defect may have more electrons to lose. So a level may be missing where the Fermi level is low.", "In our tests on oxides of Zn, Cd or main-group metals, DD-RSH-CAM's gap was usually wider than the measured one, in nine of them by 0.7 eV on average. So this gap may be too wide, and levels may lie nearer one edge or both than is given."]}, "run_times": ["HSE06 single point, with a search for lower states, in our DFT code, 2 runs (96 to 97 atoms): 311 to 521 s each on 8 vCPUs (AMD EPYC).", "HSE06 relaxation, with a search for lower states, in our DFT code, 6 runs (96 to 97 atoms): 208 to 1,847 s each on 8 vCPUs (AMD EPYC, Intel Xeon).", "HSE06 band edges of the host in our DFT code (6 atoms): 5 s on 16 vCPUs (AMD EPYC).", "HSE06 relaxation of the host's own cell in our DFT code (6 atoms): 18 s on 8 vCPUs (AMD EPYC).", "HSE06 band edges of the host in our DFT code (6 atoms): 11 s on 8 vCPUs (AMD EPYC).", "DD-RSH-CAM single point, with a search for lower states, in our DFT code, 2 runs (96 to 97 atoms): 430 to 533 s each on 8 vCPUs (AMD EPYC).", "DD-RSH-CAM relaxation, with a search for lower states, in our DFT code, 6 runs (96 to 97 atoms): 293 to 3,276 s each on 8 vCPUs (AMD EPYC, Intel Xeon).", "DD-RSH-CAM band edges of the host in our DFT code (6 atoms): 8 s on 16 vCPUs (AMD EPYC).", "DD-RSH-CAM relaxation of the host's own cell in our DFT code (6 atoms): 23 s on 8 vCPUs (AMD EPYC).", "DD-RSH-CAM band edges of the host in our DFT code (6 atoms): 26 s on 8 vCPUs (AMD EPYC).", "HSE06 single point of a reference in our DFT code (2 atoms): 6 s on 8 vCPUs (AMD EPYC).", "r²SCAN single point, with a search for lower states, in our DFT code, 5 runs (96 to 97 atoms): 49 to 192 s each on 8 vCPUs (AMD EPYC, Intel Xeon).", "r²SCAN single point of a reference in our DFT code (2 atoms): 3 s on 8 vCPUs (AMD EPYC).", "G₀W₀ of the host in our DFT code (6 atoms): 15 s on 16 vCPUs (Intel Xeon).", "G₀W₀ of a doped supercell in our DFT code, 2 runs (97 atoms): 91 to 98 s each on 16 vCPUs (Intel Xeon)."]}